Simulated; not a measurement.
{"formula": "Ca5(PO4)3F", "space_group": "P6_3/m", "property": "the elastic constants, and the bulk, shear and Young's moduli, in HSE06+D3", "method": {"name": "small strains in HSE06, starting from the crystal as relaxed in HSE06+D3", "program": "dft", "run_in": "HSE06+D3", "in_general": "The crystal is relaxed in HSE06, with D3 dispersion if its ground state is in HSE06+D3 or has layers, chains or molecules, and strained slightly along each independent direction, in its magnetic order. Each cell's atoms are relaxed on a coarse k-mesh, and r²SCAN's change of stress on a fine one corrects for that, except in magnetic, correlated or nearly gapless insulators. The moduli are Hill's means at 0 K. The DFT code relaxes the crystal and each strained cell's atoms, and gives the stresses. Our own scripts combine them and fit the constants."}, "values": {"bulk_modulus_in_HSE06+D3_in_GPa": null, "shear_modulus_in_HSE06+D3_in_GPa": null, "Young's_modulus_in_HSE06+D3_in_GPa": null}, "structure": {"cell": {"a": 9.293, "c": 6.817}, "sites": [["Ca", "4f", "1/3", "2/3", 0.001], ["Ca", "6h", 0.006, 0.2479, 0.25], ["P", "6h", 0.3985, 0.3685, 0.25], ["O", "6h", 0.1583, 0.6738, 0.25], ["O", "6h", 0.5326, 0.1222, 0.25], ["O", "12i", 0.0858, 0.3413, 0.5691], ["F", "2a", 0, 0, 0.25]], "relaxed_in": "HSE06+D3", "starting_structure": "a measured one from the Crystallography Open Database"}, "notes_on_the_results": {"notes": ["There are no elastic constants in HSE06+D3. The strained cells are first relaxed in r²SCAN+rVV10, from the hybrid's structure. There a strain of about 1% moves atoms by up to 0.15 Å, too far for the stresses to be taken as linear in it. So in that functional, and at that lattice, the crystal is very soft along that motion, or unstable."]}, "run_times": {"this_calculation": ["r²SCAN+rVV10 relaxation in a fixed cell for the elastic constants, 5 runs (42 atoms, 80 k-points): from 18 s (5 steps) to 76 s (6 steps) on 16 vCPUs, summing to 3.6 min."]}}